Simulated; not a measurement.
{"formula": "Ni2TiGa", "space_group": "Fm-3m", "property": "relaxed structure and ground state", "method": {"name": "MS2", "program": "VASP 6.6.1", "in_general": "The crystal is relaxed with density functional theory in VASP, a plane-wave PAW code, using MS2, a meta-GGA functional, with spin. DFT starts from a learned potential's guess (PET-MAD or PET-OMat) where that lies near the starting structure, and from the starting structure too where the guess goes far. A few collinear magnetic orders are tried wherever a moment survives, and the relaxation keeps the starting symmetry unless such an order lowers it. All this is at 0 K, for perfectly ordered crystals, without zero-point energy, spin–orbit coupling, a Hubbard U or long-range dispersion forces. VASP gives the energies, forces and stresses, and our own optimiser moves the atoms and the cell, with the stress corrected for the finite cutoff. In our tests, runs on one structure settled in states up to 0.17 eV per atom apart, and volumes were up to 8% too small."}, "values": {"volume_Å3_per_atom": 12.32, "density_g_per_cm3": 7.92, "formation_energy_eV_per_atom": -0.547, "band_gap_eV": 0.0, "magnetic_order": "none"}, "structure": {"cell": {"a": 5.82}, "sites": [["Ni", "8c", 0.25, 0.25, 0.25], ["Ti", "4a", 0, 0, 0], ["Ga", "4b", 0.5, 0.5, 0.5]], "relaxed_in": "MS2", "starting_structure": "a measured one from the Crystallography Open Database", "before_relaxation": {"space_group": "Fm-3m", "cell": {"a": 5.88}, "sites": [["Ni", "8c", 0.25, 0.25, 0.25], ["Ti", "4a", 0, 0, 0], ["Ga", "4b", 0.5, 0.5, 0.5]]}}, "measured": ["Measured at an unlisted temperature: a = 5.880 Å (Dopovidi Akademii Nauk Ukrains'koi RSR, page 1329, 1962; COD 1522461). The relaxed volume is 3.0% smaller."], "notes_on_the_results": {"notes": ["Relaxed Ni₂TiGa: space group Fm-3m, 4 atoms in the primitive cell, 12.32 Å³ per atom, 7.92 g/cm³", "Neighbours: Ni has 4 Ti at 2.52 Å, 4 Ga at 2.52 Å and 6 Ni at 2.91 Å. Ti has 8 Ni at 2.52 Å and 6 Ga at 2.91 Å. Ga has 8 Ni at 2.52 Å and 6 Ti at 2.91 Å.", "Formation energy: −0.547 eV per atom, from ferromagnetic fcc Ni (space group Fm-3m), hcp Ti (space group P6_3/mmc) and α-Ga (space group Cmce).", "Magnetism: no moments. Weak ones appear on a coarse mesh of k-points, but not on the finest.", "Band gap (MS2): none, so it is a metal. The density of states at the Fermi level, averaged over about 0.1 eV, is 0.84 per eV per atom."]}, "run_times": {"this_calculation": ["VASP, MS2 single point, 15 runs (light settings): from 86 s (4 atoms, 8×8×8 k-mesh) to 29 min (8 atoms, 256 k-points, spin-polarised) on 4 vCPUs, summing to 2.7 h.", "The learned potential PET-OMat, finite-difference Hessian to precondition DFT's relaxation, 4 runs (4 atoms): 7 to 10 s each on 4 vCPUs (AMD EPYC), summing to 34 s.", "VASP, MS2 relaxation, 4 runs (4 atoms, spin-polarised): from 10 min (13×13×13 k-mesh, 3 steps) to 32 min (7×7×7 k-mesh, 5 steps) on 16 vCPUs (AMD EPYC), summing to 71 min.", "VASP, MS2 single point with band energies (4 atoms, 1,024 k-points, bands at 96 k-points): 5.7 min on 4 vCPUs (AMD EPYC).", "Together these used 30 vCPU-hours."]}}